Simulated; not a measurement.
{"molecule": "HfCpH2", "what": "How (cyclopentadienyl)dihydridohafnium ionises, takes up an electron and breaks into ions, in the gas", "formula": "C5H7Hf", "ligands": {"Cp": "cyclopentadienyl"}, "about": "Each species is calculated as one molecule in vacuum, in its lowest form found. Molecules are chosen to fill series, and some have never been made.", "series": ["The ions of MCpH2, in the gas", "The ions of HfH2X, in the gas", "The ions of HfCpX2, in the gas", "The ions of HfCpₙH2, in the gas", "The ions of HfCp₃₋ₙHₙ, in the gas", "The ions of HfCpHₙ, in the gas", "Ions by the loss of Cp from MCpH2, in the gas", "Ions by the loss of X from HfH2X, in the gas", "Ions by the loss of Cp from HfCpX2, in the gas", "Ions by the loss of Cp from HfCpHₙ, in the gas", "Ions by the loss of H from MCpH2, in the gas", "Ions by the loss of H from HfH2X, in the gas", "Ions by the loss of X from HfCpX2, in the gas", "Ions by the loss of H from HfCpₙH2, in the gas", "Ions by the loss of H from HfCp₃₋ₙHₙ, in the gas", "Ions by the loss of H from HfCpHₙ, in the gas"], "method": {"program": "PySCF 2.15.1, with density fitting. Our own code converges most of its orbitals, by direct minimisation, moves the atoms, and does some of its sums in a faster order.", "structures": "Relaxed in ωB97X-D3(BJ) and def2-TZVP (def2-SVP on C and H past 12 atoms), with core potentials beyond Kr, and with diffuse s and p functions for an anion. Differences of its forces gave the harmonic vibrations. Hirshfeld's charges and spins rest on spherical, spin-restricted Hartree–Fock atoms in their ground configurations, with fractional fillings.", "search": "A neutral's shapes, conformers and spins were searched with the learned potential OrbMol-v2, and then with DFT. Each ion was relaxed in its likely spins, first in def2-SVP, from the neutral's structure, from forms that the potential proposed and, with up to 8 atoms, from stretched and bent ones. It's the lowest form that any start reached, even if its bonds changed. Other isomers weren't searched for, and may lie lower.", "energies": "Differences of single points on those structures, with all electrons and scalar relativity (X2C), in x2c-TZVPPall with diffuse s, p and d functions (on H, x2c-TZVPall with a diffuse s). Each electronic state is the lowest found in ωB97X-D3(BJ), and the other methods start from it. Open shells are unrestricted, and so is a singlet where that was found to lower it. The main method is ωB97M-V, whose VV10 term is added after convergence, and B2GP-PLYP is a double hybrid. Each species has the spin that is lowest in ωB97M-V, unless all three other functionals put another lower. PBE0, and r²SCAN more so, tend to spread a hole or an extra electron too widely, which makes such ions too stable. An anion counts only if it holds its electron, in ωB97M-V and at its own structure, since the energy of one that doesn't depends on the basis.", "CCSD(T)": "On BHandHLYP's determinant of the same state, in x2c-QZVPPall with diffuse s to f functions (on H, x2c-TZVPPall with diffuse s and p). The empty orbitals are cut to the natural ones with fillings over about 10⁻⁴, and MP2 adds the rest. The valence is correlated, with the outer core of groups 1 to 12 and the filled d shell of groups 13 and 14. It isn't extrapolated to a complete basis.", "shared_terms": "Every method's value includes the same spin–orbit shift, from two-component X2C with Boettger's screening, in a split-valence basis, with 30% exact and 70% non-collinear Slater exchange, whose spin part is scaled where a transition metal's spin would otherwise change. In tests that scaling itself lowered a state by up to 0.14 eV (2% of an ionisation energy), and which states had it isn't recorded. The shift can also miss much of a degenerate level's lowering, which matters most in small radicals of heavy metals. Adiabatic values and thresholds are for 0 K, with the same unscaled zero-point energies. Vertical ones have none. An affinity is positive where the anion lies below the neutral.", "neutrals_whose_search_was_refined_in_PBE0-D3(BJ)_in_dft": ["HfCpH2", "HfH2", "Cp"]}, "checks_against_measurements": ["On 24 measured vertical ionisation energies of transition metals' compounds (d⁰ and d¹⁰ halides and oxides, metallocenes and two carbonyls), ωB97M-V is off by a mean of 0.22 eV (2.3%), which passes the limit of 5% that was set beforehand, as do its trends. It had no case like this one, so this counts as unchecked.", "On 23 measured adiabatic ionisation energies of transition metals' compounds (small oxides, carbonyls, Cp compounds and three monofluorides), ωB97M-V is off by a mean of 0.22 eV (2.9%), which passes the limit of 5% that was set beforehand, as do its trends. It had no case like this one, so this counts as unchecked.", "On 36 measured adiabatic electron affinities of transition metals' compounds (mostly oxides and carbonyls, with only two halides), ωB97M-V is off by a mean of 0.20 eV (9.8%), which passes the limit of 12% that was set beforehand, as do its trends. It had no case like this one, so this counts as unchecked.", "On 14 measured vertical detachment energies (two thirds of them of metal halides' closed-shell anions), ωB97M-V is off by a mean of 0.13 eV (2.7%), but that is too few to judge. It gave no value for 1 more. Its mean signed error is -2.0%, and its largest is 0.22 eV. Its differences between related molecules are 17% off, and 5 of the 5 that are clearly not zero have the right sign. The other methods' mean errors are PBE0-D3(BJ) 11.1% on 14, r²SCAN-D4 15.0% on 14, B2GP-PLYP-D3(BJ) 5.4% on 14, CCSD(T) 1.2% on 14.", "On 16 measured thresholds of dissociative ionisation (of halomethanes, three hydrides and three carbonyls), ωB97M-V is off by a mean of 0.25 eV (2.1%), which passes the limit of 3% that was set beforehand, as do its trends. It had no case like this one, so this counts as unchecked.", "Vertical affinities and the other thresholds have no check of their own."], "check_of_the_search": "120 of these molecules, of up to 25 atoms, were drawn at random and calculated again from other starts, with twice the search. Of 63 main-group ones, 59 kept their ionisation energies and adiabatic affinity within 0.05 eV (about 0.5% of an ionisation energy), and in 1 a value changed by over 0.2 eV or only one search found the ion. Of 57 with a transition metal, 54 kept their ionisation energies and adiabatic affinity within 0.05 eV (about 0.5% of an ionisation energy), and in none a value changed by over 0.2 eV or only one search found the ion.", "check_in_a_second_code": "Psi4 1.11 repeated ωB97M-V's single points for 56 small molecules drawn at random, from its own first guess and with no search for the electronic state. Of 99 adiabatic ionisation energies and affinities, 88 agree within 0.02 eV (about 0.2% of an ionisation energy, or 1% of an affinity), and 9 differ by over 0.1 eV. In 8 of those Psi4's total energies are the higher, as they would be if it stopped in a higher state. The median difference is 0.3 meV. ", "doubts": ["Some of these results are doubtful; see the notes after them."], "ionisation": {"vertical_ionisation_energy": {"eV": {"ωB97M-V": 6.61, "PBE0-D3(BJ)": 6.67, "r²SCAN-D4": 6.8, "B2GP-PLYP-D3(BJ)": 6.61, "CCSD(T)": 6.64}, "agreement": "They agree on its sign, and span 0.19 eV (3% of ωB97M-V's).", "of_which_eV": {"spin–orbit": 0.02}}, "adiabatic_ionisation_energy": {"eV": {"ωB97M-V": 6.32, "PBE0-D3(BJ)": 6.3, "r²SCAN-D4": 6.4, "B2GP-PLYP-D3(BJ)": 6.32, "CCSD(T)": 6.37}, "agreement": "They agree on its sign, and span 0.10 eV (2% of ωB97M-V's).", "of_which_eV": {"zero-point": 0.09, "spin–orbit": 0.01}}, "the_ion's_relaxation_from_the_neutral's_structure_in_ωB97M-V_eV": -0.36, "the_orbital_that_is_emptied_in_ωB97M-V": {"percent_on": {"Hf 5d": 69, "Hf 6s": 18, "C 2p": 6, "beyond the free atoms' filled and partly filled shells": 6}, "rms_radius_Å": 1.6, "without_that_electron_it_is_a": "singlet"}}, "attachment": {"vertical_electron_affinity": {"eV": {"ωB97M-V": 0.23, "PBE0-D3(BJ)": 0.24, "r²SCAN-D4": 0.24, "B2GP-PLYP-D3(BJ)": 0.31, "CCSD(T)": 0.4}, "agreement": "They agree on its sign, and span 0.17 eV (74% of ωB97M-V's).", "of_which_eV": {"spin–orbit": 0.04}}, "adiabatic_electron_affinity": {"eV": {"ωB97M-V": 0.37, "PBE0-D3(BJ)": 0.38, "r²SCAN-D4": 0.39, "B2GP-PLYP-D3(BJ)": 0.43, "CCSD(T)": 0.52}, "agreement": "They agree on its sign, and span 0.15 eV (41% of ωB97M-V's).", "of_which_eV": {"zero-point": 0.09, "spin–orbit": 0.03}}, "anion's_vertical_detachment_energy": {"eV": {"ωB97M-V": 0.48, "PBE0-D3(BJ)": 0.47, "r²SCAN-D4": 0.46, "B2GP-PLYP-D3(BJ)": 0.54, "CCSD(T)": 0.61}, "agreement": "They agree on its sign, and span 0.15 eV (31% of ωB97M-V's).", "of_which_eV": {"spin–orbit": 0.02}}, "the_ion's_relaxation_from_the_neutral's_structure_in_ωB97M-V_eV": -0.07, "the_extra_electron's_orbital_in_the_relaxed_anion_in_ωB97M-V": {"percent_on": {"Hf 5d": 57, "C 2p": 19, "Hf 6s": 17, "beyond the free atoms' filled and partly filled shells": 6}, "rms_radius_Å": 2.1, "without_that_electron_it_is_a": "doublet"}}, "breaking": {"a_threshold_is": "The least energy that an electron has to bring, for two parts at rest in their lowest forms. An ion can appear later than that, since no barrier or rate of breaking is calculated, and attachment happens only at the molecule's resonances, which aren't calculated either. A negative threshold means that the step gives out energy. To break a bond into neutrals or an ion pair, an electron usually has to excite the molecule first, which can take several eV more than the energy given. Only the breaks that are listed were calculated, and another, such as one within a ligand or the loss of H2 or HX, may need less.", "breaks": [{"parts": [{"species": "HfH2", "name": "hafnium dihydride", "spins": {"HfH2": "singlet", "HfH2⁺": "doublet", "HfH2⁻": "doublet"}, "in_ωB97M-V_eV": {"adiabatic ionisation energy": 7.07, "adiabatic electron affinity": 0.54}}, {"species": "Cp", "name": "cyclopentadienyl radical", "spins": {"Cp": "doublet", "Cp⁺": "triplet", "Cp⁻": "singlet"}, "in_ωB97M-V_eV": {"adiabatic ionisation energy": 8.32, "adiabatic electron affinity": 1.78}}], "thresholds": [{"bond dissociation energy at 0 K": "HfCpH2 → HfH2 + Cp", "eV": {"ωB97M-V": 4.76, "PBE0-D3(BJ)": 4.76, "r²SCAN-D4": 4.72, "B2GP-PLYP-D3(BJ)": 4.98, "CCSD(T)": 4.79}, "agreement": "They agree on its sign, and span 0.26 eV (5% of ωB97M-V's).", "of_which_eV": {"zero-point": -0.19, "spin–orbit": -0.03}}, {"dissociative ionisation": "e⁻ + HfCpH2 → HfH2⁺ + Cp + 2 e⁻", "eV": {"ωB97M-V": 11.83, "PBE0-D3(BJ)": 11.78, "r²SCAN-D4": 11.79, "B2GP-PLYP-D3(BJ)": 11.93, "CCSD(T)": 11.87}, "agreement": "They agree on its sign, and span 0.15 eV (1% of ωB97M-V's).", "of_which_eV": {"zero-point": -0.16, "spin–orbit": 0.03}, "dissociation_energy_of_HfCpH2⁺_into_these_in_ωB97M-V_eV": 5.5}, {"dissociative ionisation": "e⁻ + HfCpH2 → HfH2 + Cp⁺ + 2 e⁻", "eV": {"ωB97M-V": 13.07, "PBE0-D3(BJ)": 13.01, "r²SCAN-D4": 12.91, "B2GP-PLYP-D3(BJ)": 13.16, "CCSD(T)": 13.19}, "agreement": "They agree on its sign, and span 0.28 eV (2% of ωB97M-V's).", "of_which_eV": {"zero-point": -0.11, "spin–orbit": -0.03}, "dissociation_energy_of_HfCpH2⁺_into_these_in_ωB97M-V_eV": 6.75}, {"dissociative attachment": "e⁻ + HfCpH2 → HfH2⁻ + Cp", "eV": {"ωB97M-V": 4.22, "PBE0-D3(BJ)": 4.18, "r²SCAN-D4": 4.09, "B2GP-PLYP-D3(BJ)": 4.47, "CCSD(T)": 4.12}, "agreement": "They agree on its sign, and span 0.38 eV (9% of ωB97M-V's).", "of_which_eV": {"zero-point": -0.24, "spin–orbit": -0.12}, "dissociation_energy_of_HfCpH2⁻_into_these_in_ωB97M-V_eV": 4.59}, {"dissociative attachment": "e⁻ + HfCpH2 → HfH2 + Cp⁻", "eV": {"ωB97M-V": 2.97, "PBE0-D3(BJ)": 3.03, "r²SCAN-D4": 3.03, "B2GP-PLYP-D3(BJ)": 3.14, "CCSD(T)": 2.98}, "agreement": "They agree on its sign, and span 0.17 eV (6% of ωB97M-V's).", "of_which_eV": {"zero-point": -0.19, "spin–orbit": -0.03}, "dissociation_energy_of_HfCpH2⁻_into_these_in_ωB97M-V_eV": 3.35}, {"ion pair": "e⁻ + HfCpH2 → HfH2⁺ + Cp⁻ + e⁻", "eV": {"ωB97M-V": 10.04, "PBE0-D3(BJ)": 10.05, "r²SCAN-D4": 10.1, "B2GP-PLYP-D3(BJ)": 10.1, "CCSD(T)": 10.06}, "agreement": "They agree on its sign, and span 0.06 eV (1% of ωB97M-V's).", "of_which_eV": {"zero-point": -0.16, "spin–orbit": 0.03}}]}, {"parts": [{"species": "HfCpH", "name": "(cyclopentadienyl)hydridohafnium", "spins": {"HfCpH": "singlet", "HfCpH⁺": "doublet", "HfCpH⁻": "doublet"}, "in_ωB97M-V_eV": {"adiabatic ionisation energy": 6.23, "adiabatic electron affinity": 0.3}}, {"species": "H", "name": "hydrogen atom", "spins": {"H": "doublet", "H⁺": "singlet", "H⁻": "singlet"}, "in_ωB97M-V_eV": {"adiabatic ionisation energy": 13.45, "adiabatic electron affinity": 0.76}}], "thresholds": [{"bond dissociation energy at 0 K": "HfCpH2 → HfCpH + H", "eV": {"ωB97M-V": 3.11, "PBE0-D3(BJ)": 3.06, "r²SCAN-D4": 3.15, "B2GP-PLYP-D3(BJ)": 3.09, "CCSD(T)": 3.12}, "agreement": "They agree on its sign, and span 0.09 eV (3% of ωB97M-V's).", "of_which_eV": {"zero-point": -0.16, "spin–orbit": -0.08}}, {"dissociative ionisation": "e⁻ + HfCpH2 → HfCpH⁺ + H + 2 e⁻", "eV": {"ωB97M-V": 9.34, "PBE0-D3(BJ)": 9.15, "r²SCAN-D4": 9.27, "B2GP-PLYP-D3(BJ)": 9.23, "CCSD(T)": 9.37}, "agreement": "They agree on its sign, and span 0.22 eV (2% of ωB97M-V's).", "of_which_eV": {"zero-point": -0.1, "spin–orbit": -0.02}, "dissociation_energy_of_HfCpH2⁺_into_these_in_ωB97M-V_eV": 3.02}, {"dissociative ionisation": "e⁻ + HfCpH2 → HfCpH + H⁺ + 2 e⁻", "eV": {"ωB97M-V": 16.56, "PBE0-D3(BJ)": 16.69, "r²SCAN-D4": 16.75, "B2GP-PLYP-D3(BJ)": 16.67, "CCSD(T)": 16.72}, "agreement": "They agree on its sign, and span 0.19 eV (1% of ωB97M-V's).", "of_which_eV": {"zero-point": -0.16, "spin–orbit": -0.08}, "dissociation_energy_of_HfCpH2⁺_into_these_in_ωB97M-V_eV": 10.23}, {"dissociative attachment": "e⁻ + HfCpH2 → HfCpH⁻ + H", "eV": {"ωB97M-V": 2.8, "PBE0-D3(BJ)": 2.7, "r²SCAN-D4": 2.71, "B2GP-PLYP-D3(BJ)": 2.79, "CCSD(T)": 2.61}, "agreement": "They agree on its sign, and span 0.19 eV (7% of ωB97M-V's).", "of_which_eV": {"zero-point": -0.21, "spin–orbit": -0.06}, "dissociation_energy_of_HfCpH2⁻_into_these_in_ωB97M-V_eV": 3.18}, {"dissociative attachment": "e⁻ + HfCpH2 → HfCpH + H⁻", "eV": {"ωB97M-V": 2.34, "PBE0-D3(BJ)": 2.47, "r²SCAN-D4": 2.47, "B2GP-PLYP-D3(BJ)": 2.59, "CCSD(T)": 2.4}, "agreement": "They agree on its sign, and span 0.25 eV (11% of ωB97M-V's).", "of_which_eV": {"zero-point": -0.16, "spin–orbit": -0.08}, "dissociation_energy_of_HfCpH2⁻_into_these_in_ωB97M-V_eV": 2.72}, {"ion pair": "e⁻ + HfCpH2 → HfCpH⁺ + H⁻ + e⁻", "eV": {"ωB97M-V": 8.58, "PBE0-D3(BJ)": 8.57, "r²SCAN-D4": 8.6, "B2GP-PLYP-D3(BJ)": 8.72, "CCSD(T)": 8.64}, "agreement": "They agree on its sign, and span 0.15 eV (2% of ωB97M-V's).", "of_which_eV": {"zero-point": -0.1, "spin–orbit": -0.02}}]}], "notes": ["In ωB97M-V the lowest dissociative ionisation here is e⁻ + HfCpH2 → HfCpH⁺ + H + 2 e⁻, at 9.34 eV. It's the lowest in the other methods too.", "In ωB97M-V the lowest dissociative attachment here is e⁻ + HfCpH2 → HfCpH + H⁻, at 2.34 eV. It's the lowest in the other methods too."]}, "structures": [{"species": "HfCpH2", "spin": "doublet", "⟨S²⟩_in_ωB97M-V": 0.75, "in_ωB97X-D3(BJ)": {"parts": [{"part": "Hf", "count": 1, "Hirshfeld_charge_e": 0.46, "Hirshfeld_spin": 0.84}, {"part": "Cp", "count": 1, "distances_Å": {"Hf–C": [2.411, 2.45, 2.45, 2.535, 2.536]}, "Hirshfeld_charge_e": -0.03, "Hirshfeld_spin": 0.14}, {"part": "H", "count": 1, "distances_Å": {"Hf–H": 1.907}, "Hirshfeld_charge_e": -0.22, "Hirshfeld_spin": 0.01}, {"part": "H", "count": 1, "distances_Å": {"Hf–H": 1.885}, "Hirshfeld_charge_e": -0.21, "Hirshfeld_spin": 0.01}], "angles_degrees": {"Cp–Hf–H": [110, 132], "H–Hf–H": [118]}, "zero_point_energy_eV": 2.571, "atoms_Å": "Hf 0.000 0.000 0.000; C -0.997 -2.236 0.660; C 0.161 -2.075 1.448; C -0.009 -0.926 2.268; C -1.302 -0.390 1.991; C -1.906 -1.190 0.976; H -1.149 -3.005 -0.098; H 1.054 -2.699 1.401; H 0.695 -0.560 3.016; H -1.747 0.487 2.465; H -2.906 -1.060 0.562; H -0.135 1.893 -0.187; H 1.009 -0.939 -1.286"}}, {"species": "HfCpH2⁺", "spin": "singlet", "spins_relaxed": ["singlet", "triplet"], "starts_relaxed": {"by the learned potential": 44, "by DFT": 4}, "in_ωB97X-D3(BJ)": {"parts": [{"part": "Hf", "count": 1, "Hirshfeld_charge_e": 0.97}, {"part": "Cp", "count": 1, "distances_Å": {"Hf–C": [2.41, 2.41, 2.42, 2.43, 2.43]}, "Hirshfeld_charge_e": 0.31}, {"part": "H", "count": 2, "distances_Å": {"Hf–H": 1.816}, "Hirshfeld_charge_e": -0.14}], "angles_degrees": {"Cp–Hf–H": [105], "H–Hf–H": [110]}, "zero_point_energy_eV": 2.661, "atoms_Å": "Hf 0.000 0.000 0.000; C 1.910 1.425 0.418; C 2.388 0.313 -0.324; C 2.206 -0.848 0.475; C 1.633 -0.444 1.716; C 1.461 0.966 1.685; H 1.875 2.459 0.066; H 2.806 0.347 -1.330; H 2.479 -1.868 0.193; H 1.389 -1.100 2.555; H 1.048 1.585 2.480; H -1.028 1.247 0.829; H 0.166 0.411 -1.761"}}, {"species": "HfCpH2⁻", "spin": "singlet", "spins_relaxed": ["singlet", "triplet"], "electronic_energies_of_other_low_spins_over_this_one_eV": {"triplet": {"ωB97M-V": 0.05, "PBE0-D3(BJ)": -0.09, "r²SCAN-D4": -0.13, "B2GP-PLYP-D3(BJ)": 0.12}}, "starts_relaxed": {"by the learned potential": 44, "by DFT": 5}, "in_ωB97X-D3(BJ)": {"parts": [{"part": "Hf", "count": 1, "Hirshfeld_charge_e": 0.08}, {"part": "Cp", "count": 1, "distances_Å": {"Hf–C": [2.311, 2.37, 2.37, 2.562, 2.562]}, "Hirshfeld_charge_e": -0.57}, {"part": "H", "count": 2, "distances_Å": {"Hf–H": 1.947}, "Hirshfeld_charge_e": -0.26}], "angles_degrees": {"Cp–Hf–H": [112, 126], "H–Hf–H": [122]}, "zero_point_energy_eV": 2.485, "atoms_Å": "Hf 0.000 0.000 0.000; C 1.128 0.108 -2.298; C -0.054 0.844 -2.418; C -0.073 1.886 -1.433; C 1.210 1.822 -0.746; C 1.921 0.645 -1.231; H 1.357 -0.805 -2.852; H -0.886 0.590 -3.079; H -0.791 2.705 -1.397; H 1.572 2.525 0.005; H 2.954 0.373 -1.015; H 0.133 0.515 1.873; H -0.946 -1.605 -0.576"}}], "notes_on_the_results": {"doubts": ["The methods disagree on the spin of HfCpH2⁻: the triplet is lower in PBE0-D3(BJ) and r²SCAN-D4, by up to 0.13 eV. The relaxed HfCpH2⁻ is taken as the singlet in every method.", "In ωB97M-V, HfH2 is a mixture of spins (⟨S²⟩ is 0.32, against 0.00 for a pure singlet), and no energy is corrected for that.", "In the reference determinant of B2GP-PLYP-D3(BJ), HfH2⁻ is a mixture of spins (⟨S²⟩ is 1.10, against 0.75 for a pure doublet), which makes B2GP-PLYP-D3(BJ) less sure.", "The methods disagree on the spin of HfCpH: the triplet is lower in r²SCAN-D4, by up to 0.05 eV. The relaxed HfCpH is taken as the singlet in every method.", "In ωB97M-V, HfCpH is a mixture of spins (⟨S²⟩ is 0.52, against 0.00 for a pure singlet), and no energy is corrected for that.", "HfCpH keeps 1 imaginary mode, of up to 66i cm⁻¹, which pushing the atoms that way didn't remove.", "In the reference determinant of B2GP-PLYP-D3(BJ), HfCpH⁻ is a mixture of spins (⟨S²⟩ is 1.12, against 0.75 for a pure doublet), which makes B2GP-PLYP-D3(BJ) less sure."]}, "run_times": ["ωB97X-D3(BJ) relaxations of a neutral species, with its vibrations, and its single points in four functionals and with spin–orbit coupling, and its ions at that structure, its Hartree–Fock orbitals and its dipole in small fields, in PySCF, 2 runs (12 to 13 atoms): 659 to 1,942 s each on 8 vCPUs (AMD EPYC).", "CCSD(T) in a quadruple-zeta basis, in PySCF, 12 runs (12 to 13 atoms): 276 to 2,562 s each on 16 vCPUs (AMD EPYC).", "search over the ions' shapes, conformers and spins, with the learned potential OrbMol-v2, 4 runs (3 to 13 atoms): 18 to 111 s each on 4 vCPUs (AMD EPYC).", "ωB97X-D3(BJ) relaxations of a cation, with its vibrations, and its single points in four functionals and with spin–orbit coupling, in PySCF, 2 runs (12 to 13 atoms): 420 to 1,067 s each on 8 vCPUs (Intel Xeon).", "ωB97X-D3(BJ) relaxations of an anion, with its vibrations, and its single points in four functionals and with spin–orbit coupling, in PySCF, 2 runs (12 to 13 atoms): 730 to 2,146 s each on 8 vCPUs (AMD EPYC, Intel Xeon).", "ωB97X-D3(BJ) relaxations of a neutral species, with its vibrations, and its single points in four functionals and with spin–orbit coupling, and its ions at that structure, its Hartree–Fock orbitals and its dipole in small fields, in PySCF, 3 runs (1 to 10 atoms): 6 to 519 s each on 4 vCPUs (AMD EPYC).", "CCSD(T) in a quadruple-zeta basis, in PySCF, 6 runs (1 to 3 atoms): 4 to 143 s each on 4 vCPUs (AMD EPYC).", "ωB97X-D3(BJ) relaxations of a cation, with its vibrations, and its single points in four functionals and with spin–orbit coupling, in PySCF, 3 runs (1 to 10 atoms): 4 to 537 s each on 4 vCPUs (AMD EPYC).", "ωB97X-D3(BJ) relaxations of an anion, with its vibrations, and its single points in four functionals and with spin–orbit coupling, in PySCF, 3 runs (1 to 10 atoms): 4 to 441 s each on 4 vCPUs (AMD EPYC).", "CCSD(T) in a quadruple-zeta basis, in PySCF, 3 runs (10 atoms): 145 to 487 s each on 8 vCPUs (AMD EPYC, Intel Xeon).", "search over shapes, conformers and spins, with the learned potential OrbMol-v2 (12 atoms): 45 s on 4 vCPUs (AMD EPYC)."]}